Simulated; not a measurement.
{"formula": "BiIrS", "space_group": "P2_13", "property": "infrared spectrum", "method": {"name": "r²SCAN, from the harmonic vibrations at Γ and the Born charges", "program": "dft", "known_error": "In our tests of r²SCAN on 200 measured infrared and Raman lines of 41 crystals, half of the frequencies were within 1.6% and nine in ten within 7%, soft ones worst, but no intensity was compared with a measurement."}, "notes": ["By symmetry, the optical modes are 3A + 3E, seen in Raman spectra alone; and 8T, seen in both Raman and infrared spectra.", "Only a few kinds of bond are examined in naming a mode's motion, so it may also stretch others.", "The lines are at their harmonic, transverse frequencies. Stability away from Γ wasn't calculated. Intensities are areas, averaged over directions and for a mole of the formula as it's written. A relative one has the largest as 100, and is null where symmetry forbids the line. Only the main shares of the kinetic energy are given.", "The values leave out spin–orbit coupling.", "The remaining notes are on the crystal's structure and ground state.", "Without spin–orbit coupling, the gap in r²SCAN of a compound of Pb, Bi or Po can be far wider than the real one, as it is in PbTe and Bi₂Te₃.", "With spin–orbit coupling a gap in r²SCAN is usually too narrow, so it needn't be nearer the real one than the gap without."], "values": {"infrared_active_lines": 8, "strongest_line_cm-1": 167, "its_intensity_km_per_mol": 253, "total_intensity_km_per_mol": 522, "highest_polar_longitudinal_frequency_cm-1": 329, "lines": [{"frequency_cm-1": 85, "symmetry": "A", "relative_intensity": null, "raman_active": true, "kinetic_energy": "Bi 78%, Ir 19%"}, {"frequency_cm-1": 91, "symmetry": "T", "relative_intensity": 17, "raman_active": true, "kinetic_energy": "Bi 53%, Ir 43%"}, {"frequency_cm-1": 97, "symmetry": "E", "relative_intensity": null, "raman_active": true, "kinetic_energy": "Bi 54%, Ir 45%"}, {"frequency_cm-1": 122, "symmetry": "T", "relative_intensity": 4, "raman_active": true, "kinetic_energy": "Bi 81%, Ir 19%"}, {"frequency_cm-1": 135, "symmetry": "A", "relative_intensity": null, "raman_active": true, "kinetic_energy": "Ir 80%, Bi 20%"}, {"frequency_cm-1": 139, "symmetry": "T", "relative_intensity": 31, "raman_active": true, "kinetic_energy": "Ir 91%"}, {"frequency_cm-1": 164, "symmetry": "E", "relative_intensity": null, "raman_active": true, "kinetic_energy": "Ir 52%, Bi 45%"}, {"frequency_cm-1": 167, "symmetry": "T", "relative_intensity": 100, "raman_active": true, "kinetic_energy": "Bi 51%, Ir 47%"}, {"frequency_cm-1": 176, "symmetry": "T", "relative_intensity": 39, "raman_active": true, "kinetic_energy": "Bi 55%, Ir 44%"}, {"frequency_cm-1": 284, "symmetry": "E", "relative_intensity": null, "raman_active": true, "kinetic_energy": "S 96%", "motion": "stretches Ir–S"}, {"frequency_cm-1": 291, "symmetry": "T", "relative_intensity": 0, "raman_active": true, "kinetic_energy": "S 91%", "motion": "stretches Ir–S"}, {"frequency_cm-1": 307, "symmetry": "T", "relative_intensity": 13, "raman_active": true, "kinetic_energy": "S 98%", "motion": "stretches Ir–S"}, {"frequency_cm-1": 311, "symmetry": "A", "relative_intensity": null, "raman_active": true, "kinetic_energy": "S 97%"}, {"frequency_cm-1": 329, "symmetry": "T", "relative_intensity": 3, "raman_active": true, "kinetic_energy": "S 95%"}]}, "structure": {"cell": {"a": 6.185}, "sites": [["Bi", "4a", 0.3711, 0.3711, 0.3711], ["Ir", "4a", 0.0217, 0.0217, 0.0217], ["S", "4a", 0.6175, 0.6175, 0.6175]], "relaxed_in": "r²SCAN", "starting_structure": "a calculated one from the Materials Project"}, "ground_state": {"method": "r²SCAN", "program": "dft", "energy_above_hull_meV_per_atom": 0, "magnetic_order": "none"}, "notes_on_the_results": {"notes": ["The Born charges, as means over directions and each element's atoms, are 3.87 for Bi, −3.88 for Ir and 0.01 for S. A line's dipole needn't follow from the mean Born charges, since their principal values run from −5.78 to −2.94 for Ir and from −0.37 to 0.76 for S. A flat surface's strongest phonon polariton, at which the permittivity is −1, lies at 186 cm⁻¹."]}, "run_times": {"this_property": ["r²SCAN DFPT Γ-point phonons, permittivity and Born charges with their ground state (12 atoms, 5×5×5 k-mesh, further k-points of its own for the field's response): 46 s on 16 vCPUs (AMD EPYC)."]}}